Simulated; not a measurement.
{"formula": "LaPuNI2Br", "space_group": "C2/m", "property": "orbital make-up of the electronic states", "method": {"name": "r²SCAN+rVV10, with Löwdin's projections of the states", "program": "our DFT code", "known_error": "In our tests on 61 crystals, our DFT code and VASP agreed within 0.05 eV on a centre and 1 point on a share nine times in ten, but another choice of orbitals often changes a share by 10 to 60% of itself, and typically moves a centre by 0.1 eV, or by 0.3 for an early metal's d and 0.7 for a metal's p."}, "notes": ["Our DFT code projects the states on free atoms' orbitals, made orthogonal by Löwdin's method, and our own script averages over energy, so counts and shares are approximate.", "A shell's centre is the mean energy of the middle 80% of its filled states, over all its element's atoms, and its marks are the means around their 10% and 90% points. Its count includes its share of the bonds, so a formally empty shell has one too.", "What a shell has below the lowest energy that is counted, as in the 2s bands of N, O and F, is left out, so its count can be short.", "Energies are from the valence-band top, and states are counted down to −12 eV. A shell may have gaps between its marks, so its centre is a mean and needn't be a level. Weight in a distant band can pull a mark far out, and the centre too.", "In reality the 5f states of Pu are much changed by spin–orbit coupling and by correlation, which are left out, so their figures are only a rough guide.", "The shares of the highest filled and the lowest empty state are means over any states that are degenerate with them. Those within 0.3 eV can differ, since a flatter band nearby can outweigh that state.", "The rest of the states lies in shells that aren't named, such as most elements' outer s, or in no orbital, as between the atoms. Most metals' empty p shells aren't projected on, so their neighbours' counts and shares take in part of that weight.", "The d shells of La and Pu are wide enough to take in part of the neighbours' states, so their weight in the filled states can be too high.", "The f shell of La is empty in the free atom, so its count is mixed in from other states, and its weight in the filled states depends much on the projection.", "These states are calculated without spin–orbit coupling, which would split Br 4p and I 5p.", "The remaining notes are on the crystal's structure and ground state.", "A partly filled 5f shell has several states in r²SCAN, and a calculation can end in one that is up to 0.1 eV per atom above the lowest, with another gap and another ranking of the magnetic orders.", "r²SCAN puts the filled 5f levels of plutonium too high and the empty ones too low, so the real gap may be much wider than r²SCAN's, as it was by 1.5 to 2 eV in our tests of three dioxides.", "With spin–orbit coupling a gap in r²SCAN+rVV10 is usually too narrow, so it needn't be nearer the real one than the gap without.", "r²SCAN+rVV10 can choose the wrong magnetic order, or give one to a crystal that really has none."], "caution": "The crystal's structure or ground state is in some doubt; see the notes after the results.", "values": {"filled_shells": {"La 5d": {"electrons_per_atom": 1.4, "centre_eV": -3.17, "lower_mark_eV": -4.4, "upper_mark_eV": -1.9}, "La 4f": {"electrons_per_atom": 0.2, "centre_eV": -2.4, "lower_mark_eV": -3.7, "upper_mark_eV": -1.1}, "Pu 6d": {"electrons_per_atom": 1.6, "centre_eV": -3.34, "lower_mark_eV": -4.8, "upper_mark_eV": -1.5}, "Pu 5f": {"electrons_per_atom": 5.2, "centre_eV": -0.91, "lower_mark_eV": -2.6, "upper_mark_eV": -0.1}, "N 2p": {"electrons_per_atom": 3.9, "centre_eV": -2.72, "lower_mark_eV": -3.6, "upper_mark_eV": -1.7}, "I 5p": {"electrons_per_atom": 5.2, "centre_eV": -2.93, "lower_mark_eV": -4.2, "upper_mark_eV": -1.9}, "Br 4p": {"electrons_per_atom": 5.2, "centre_eV": -4.17, "lower_mark_eV": -5.0, "upper_mark_eV": -2.8}}, "shares_within_0.3_eV_of_the_valence_band_top_percent": {"Pu 5f": 89, "Pu 6d": 3, "N 2p": 2, "La 5d": 2, "I 5p": 2, "Br 4p": 1, "the rest": 1}, "shares_within_0.3_eV_of_the_conduction_band_bottom_percent": {"Pu 5f": 83, "Pu 6d": 4, "La 5d": 4, "N 2p": 3, "I 5p": 2, "Br 4p": 1, "La 4f": 1, "the rest": 1}, "shares_of_the_highest_filled_state_percent": {"Pu 5f": 95, "N 2p": 2, "Pu 6d": 2, "the rest": 1}, "shares_of_the_lowest_empty_state_percent": {"Pu 5f": 54, "Pu 6d": 21, "La 5d": 9, "Br 4p": 7, "I 5p": 2, "N 2p": 1, "La 4f": 1, "the rest": 4}}, "structure": {"cell": {"a": 17.609, "b": 4.137, "c": 11.541, "beta": 119.25}, "sites": [["La", "4i", 0.1282, 0, 0.2766], ["Pu", "4i", 0.4196, 0, 0.043], ["N", "4i", 0.4337, 0, 0.8577], ["I", "4i", 0.0601, 0, 0.7336], ["I", "4i", 0.3432, 0, 0.4781], ["Br", "4i", 0.2154, 0, 0.1047]], "relaxed_in": "r²SCAN+rVV10", "starting_structure": "a calculated one from the Open Quantum Materials Database"}, "ground_state": {"method": "r²SCAN+rVV10", "program": "our DFT code", "energy_above_hull_meV_per_atom": 13, "magnetic_order": "antiferromagnetic"}, "notes_on_the_results": {"notes": ["The remaining notes are on the crystal's structure and ground state.", "The ground state's moments on plutonium are the spins alone, without the orbital moments that spin–orbit coupling brings. The real moments on plutonium, and their order, may be quite different, or they may vanish.", "The ground state's band edges weren't searched for again with spin–orbit coupling, so its gap with that may be too wide."]}, "run_times": {"this_property": ["Our DFT code, r²SCAN+rVV10 single point with density of states (24 atoms, 63 k-points, 280-point k-mesh for the density of states, spin-polarised): 5.3 min on 16 vCPUs (Intel Xeon)."]}}